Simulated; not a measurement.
{"material": "amorphous SiO₂/largely crystalline HfO₂ with an oxide layer of 50% Li and 50% Sn, at 3.6×10¹⁴ cations/cm²", "family": "thinner and thicker dipole layers between amorphous silica and largely crystalline hafnia", "design": {"dopant": "Sn", "codopant": "Li", "share": 50, "cations": 4}, "added_cations_1e14_per_cm2": {"Li": 1.81, "Sn": 1.81}, "method": "Learned potentials made this structure. NEP89 quenched the two films, and PET-MAD relaxed them, and then, with every mass set to 25 u, melted the middle of the stack at 5000 K, held it at 3200 K for 4.5 ps, cooled it to 1400 K in 9 ps and then to 100 K, and relaxed it. r²SCAN at 500 eV (PAW, Γ point, dipole correction) then relaxed it for up to 12 steps, towards 0.12 eV/Å. Atoms tagged 0 stayed where the potentials put them, and those tagged 2 moved as one body. The undoped stacks' and crystalline oxides' values were calculated beforehand in the DFT code, with the same PAW files. A threshold shift is the vacuum step of a blank, which is the same stack with a layer of HfO₂, less this stack's. The blank's layer has as many cations as this one. What HSE06 adds to the blank is taken from a blank with eight. No cell was tested for whether bonds still join the silica to the hafnia.", "check_against_measurements": "At this dose the method failed its check. With La, Al and Y, mean shifts from the blank were 0.165 V off, where predicting no shift gives 0.166, though the three came out in the measured order. From the stack with no layer, which wasn't the check's zero, they were 0.05 V off. The measured values were interpolated or scaled from other doses, and the other elements and quantities are unchecked at this one. No measured shift was compared for Li. No measured shift was compared for Sn.", "limits": "There is no silicon channel, gate metal or fixed charge, and the layer was put at the interface by hand. The potentials have no explicit long-range electrostatics. PET-MAD's energies favour large dipoles more than r²SCAN's do, so it probably exaggerates differences between layers. The slab's free faces can set its gap. The melt's height is fixed by an assumed volume for each oxide, which the added thickness mostly repeats.", "note": "This is one small glass. Its step scatters from glass to glass by 0.6 to 1.2 V, depending on the layer, so only the mean of many is a prediction. A state's shares are as the DFT code divides it among the atoms, and another division would give other shares.", "zero_of_the_shifts": "The blank only adds HfO₂ to HfO₂, which should shift nothing, yet its vacuum step lies 0.21 ± 0.05 V from that of the stack with no layer, for an unknown cause. So the zero of these shifts is unsure by about that much, and those from the blank were mostly more negative than the measured ones.", "threshold_shift_of_all_cells_V": {"mean": -0.306, "standard_error": 0.077, "cells": 124, "mean_from_the_stack_with_no_layer": -0.094}, "r2SCAN": {"vacuum_step_hafnia_less_silica_eV": -1.975, "slab_gap_eV": 3.812, "highest_filled_state_shares": {"O": 0.94, "Si": 0.0, "Hf": 0.06, "Li": 0.0, "Sn": 0.0}, "lowest_empty_state_shares": {"O": 0.52, "Si": 0.01, "Hf": 0.35, "Li": 0.01, "Sn": 0.1}, "threshold_shift_V": -0.016, "largest_force_left_eV_per_angstrom": 0.113, "dopants": {"Li": {"effective_coordination_number": 3.45, "oxygen_bond_angstrom": 2.034, "share_of_its_oxygens_on_Si": 0.71, "share_of_its_oxygens_on_Hf": 0.71}, "Sn": {"effective_coordination_number": 4.86, "oxygen_bond_angstrom": 2.004, "share_of_its_oxygens_on_Si": 0.7, "share_of_its_oxygens_on_Hf": 0.6}}, "Si_O_Si_bridges": 39, "oxygens_on_one_Si": 18, "O_O_bonds": 0}, "structure_from_the_learned_potentials": {"cell_angstrom": [10.5, 10.5, 28.0], "elements": "O O O Si O O O Si Si Si O O O O Si O O O O O O O O O O Si Si O O O Si Si O Si O O Si O O O Si Si Si O Si O O Si O O O O O O O O Si O Si O O Si Si O Si O Si Si O Si O O O Hf O O Hf O O Hf O O O Hf O O Hf Hf Hf O O Hf Hf O O O Hf Hf O O O O O O O Hf O Hf Hf Hf O O O O O O O Hf O O Hf O O Hf O Hf O O O Hf Hf O Hf O O O O O O O O Hf Hf O Li Li O Sn O O O O Sn", "tags": "100111011010110110000010100110101110001000001010011100100010110000110111221221111112122221112211212222122111121212221111221121111111212112222121111111111", "positions_angstrom": [[6.658, 9.929, 9.604], [8.244, 7.063, 5.368], [1.873, 1.411, 7.187], [1.939, 6.075, 11.94], [6.848, 8.18, 11.334], [2.322, 6.252, 10.364], [1.326, 9.439, 7.456], [7.384, 6.66, 11.025], [9.831, 2.608, 9.858], [7.905, 9.722, 8.663], [4.578, 9.357, 11.245], [9.821, 8.393, 6.646], [1.53, 0.83, 14.013], [9.215, 7.322, 14.099], [4.308, 3.884, 6.576], [3.103, 1.05, 11.563], [6.035, 2.736, 10.086], [9.495, 9.501, 8.993], [7.973, 9.884, 5.452], [5.726, 4.216, 5.853], [7.394, 2.097, 5.72], [3.8, 10.243, 7.681], [3.609, 9.862, 14.816], [7.485, 3.846, 7.769], [7.466, 6.013, 9.527], [7.238, 3.66, 6.156], [0.405, 1.994, 6.936], [8.06, 2.054, 16.504], [7.302, 2.911, 12.452], [1.698, 5.361, 7.923], [2.176, 9.777, 14.089], [2.68, 9.256, 8.304], [3.716, 3.813, 10.758], [3.082, 9.996, 11.288], [0.54, 2.317, 10.892], [7.784, 0.582, 7.782], [1.443, 4.853, 6.392], [3.001, 4.612, 5.882], [8.544, 1.723, 10.479], [8.394, 4.509, 5.378], [8.338, 4.94, 8.627], [3.43, 1.327, 7.576], [1.965, 6.646, 8.862], [0.536, 7.417, 8.919], [4.573, 3.359, 14.731], [4.382, 4.26, 8.18], [9.295, 4.144, 9.682], [0.031, 8.687, 8.049], [7.431, 8.528, 7.624], [2.376, 9.622, 9.869], [2.297, 9.314, 12.548], [6.374, 4.127, 17.414], [0.649, 3.451, 6.299], [0.347, 5.81, 5.589], [6.56, 0.533, 11.8], [4.195, 2.248, 6.489], [9.213, 5.822, 5.904], [9.158, 5.789, 7.531], [7.045, 2.001, 11.153], [9.852, 1.128, 6.056], [0.78, 2.875, 15.649], [0.342, 1.607, 14.776], [8.248, 0.815, 6.228], [3.086, 7.684, 8.243], [8.273, 8.459, 6.209], [10.147, 2.132, 8.332], [9.803, 7.637, 12.571], [4.56, 3.246, 9.516], [3.798, 1.894, 9.049], [6.144, 9.616, 11.08], [0.792, 7.138, 12.364], [9.376, 8.3, 16.562], [9.192, 1.052, 20.356], [5.268, 9.888, 21.057], [1.442, 4.596, 12.268], [3.995, 2.746, 22.255], [5.468, 6.209, 20.745], [3.493, 2.988, 13.631], [9.271, 8.058, 19.766], [7.605, 8.376, 18.142], [9.7, 9.297, 12.71], [0.944, 6.857, 18.706], [9.633, 1.861, 13.736], [2.888, 7.771, 22.001], [7.532, 9.994, 14.862], [1.1, 4.422, 20.562], [5.362, 2.676, 20.714], [7.822, 1.009, 21.893], [0.43, 6.418, 20.544], [0.175, 2.509, 18.512], [5.039, 2.48, 18.673], [7.917, 2.834, 14.307], [2.648, 4.424, 21.864], [3.449, 9.726, 22.45], [8.91, 4.012, 20.012], [7.254, 6.75, 19.666], [0.03, 2.62, 20.822], [0.716, 4.087, 17.211], [6.067, 8.157, 21.546], [6.916, 5.996, 22.242], [3.854, 4.329, 20.219], [6.382, 4.394, 20.338], [3.246, 6.486, 12.789], [8.782, 9.53, 21.855], [1.194, 8.366, 21.092], [5.661, 9.413, 15.199], [4.179, 3.096, 16.312], [6.028, 2.016, 16.939], [4.299, 4.28, 18.118], [8.043, 7.63, 21.416], [5.136, 4.871, 14.597], [9.191, 2.679, 22.374], [1.073, 8.93, 15.002], [1.517, 2.754, 22.427], [1.618, 6.18, 22.306], [1.172, 0.763, 20.886], [2.808, 8.734, 17.387], [0.904, 8.07, 17.178], [8.082, 10.282, 18.128], [4.917, 6.172, 18.582], [10.279, 9.859, 20.293], [3.922, 7.799, 20.343], [5.898, 9.088, 19.163], [2.41, 2.882, 11.897], [6.206, 0.066, 22.632], [9.115, 6.11, 15.787], [10.193, 0.496, 15.826], [0.561, 6.132, 16.22], [5.89, 8.222, 16.807], [4.451, 8.075, 18.25], [7.711, 4.979, 18.51], [8.458, 4.621, 14.668], [7.954, 4.322, 21.74], [5.198, 0.281, 16.706], [6.485, 0.947, 20.328], [7.765, 6.544, 17.208], [9.301, 4.619, 17.362], [6.716, 2.761, 22.223], [9.346, 6.055, 21.752], [3.872, 0.949, 20.379], [4.073, 6.037, 22.264], [9.473, 1.05, 17.654], [2.747, 1.145, 22.025], [2.449, 4.654, 17.768], [3.357, 0.019, 16.625], [9.912, 0.814, 11.927], [8.918, 6.808, 11.519], [5.096, 6.234, 13.204], [6.403, 5.694, 11.868], [5.63, 7.888, 14.001], [0.272, 9.91, 18.328], [5.956, 2.394, 14.831], [9.391, 9.322, 14.765]]}, "structure_after_r2SCAN": {"cell_angstrom": [10.5, 10.5, 28.0], "elements": "O O O Si O O O Si Si Si O O O O Si O O O O O O O O O O Si Si O O O Si Si O Si O O Si O O O Si Si Si O Si O O Si O O O O O O O O Si O Si O O Si Si O Si O Si Si O Si O O O Hf O O Hf O O Hf O O O Hf O O Hf Hf Hf O O Hf Hf O O O Hf Hf O O O O O O O Hf O Hf Hf Hf O O O O O O O Hf O O Hf O O Hf O Hf O O O Hf Hf O Hf O O O O O O O O Hf Hf O Li Li O Sn O O O O Sn", "tags": "100111011010110110000010100110101110001000001010011100100010110000110111221221111112122221112211212222122111121212221111221121111111212112222121111111111", "positions_angstrom": [[6.651, 9.926, 9.595], [8.244, 7.063, 5.368], [1.873, 1.411, 7.187], [1.882, 6.125, 11.933], [6.75, 8.161, 11.305], [2.315, 6.266, 10.368], [1.326, 9.439, 7.456], [7.308, 6.651, 10.991], [9.807, 2.614, 9.846], [7.905, 9.722, 8.663], [4.529, 9.399, 11.24], [9.821, 8.393, 6.646], [1.446, 0.86, 13.991], [9.115, 7.357, 14.043], [4.308, 3.884, 6.576], [3.054, 1.091, 11.548], [6.025, 2.738, 10.064], [9.495, 9.501, 8.993], [7.973, 9.884, 5.452], [5.726, 4.216, 5.853], [7.394, 2.097, 5.72], [3.8, 10.243, 7.681], [3.509, 9.856, 14.744], [7.485, 3.846, 7.769], [7.422, 5.99, 9.504], [7.238, 3.66, 6.156], [0.405, 1.994, 6.936], [7.944, 2.091, 16.452], [7.246, 2.924, 12.426], [1.698, 5.361, 7.923], [2.067, 9.8, 14.033], [2.68, 9.256, 8.304], [3.706, 3.832, 10.744], [3.033, 10.039, 11.268], [0.508, 2.335, 10.891], [7.784, 0.582, 7.782], [1.443, 4.853, 6.392], [3.001, 4.612, 5.882], [8.524, 1.728, 10.468], [8.394, 4.509, 5.378], [8.338, 4.94, 8.627], [3.43, 1.327, 7.576], [1.965, 6.646, 8.862], [0.536, 7.417, 8.919], [4.476, 3.425, 14.692], [4.382, 4.26, 8.18], [9.29, 4.155, 9.686], [0.031, 8.687, 8.049], [7.431, 8.528, 7.624], [2.348, 9.649, 9.851], [2.196, 9.358, 12.49], [6.246, 4.16, 17.378], [0.649, 3.451, 6.299], [0.347, 5.81, 5.589], [6.531, 0.536, 11.775], [4.195, 2.248, 6.489], [9.213, 5.822, 5.904], [9.158, 5.789, 7.531], [7.021, 2.003, 11.131], [9.852, 1.128, 6.056], [0.66, 2.901, 15.618], [0.246, 1.631, 14.737], [8.248, 0.815, 6.228], [3.086, 7.684, 8.243], [8.273, 8.459, 6.209], [10.147, 2.132, 8.332], [9.718, 7.664, 12.521], [4.554, 3.25, 9.508], [3.798, 1.894, 9.049], [6.099, 9.623, 11.057], [0.708, 7.171, 12.318], [9.231, 8.35, 16.493], [9.028, 1.102, 20.3], [5.104, 9.939, 21.001], [1.408, 4.641, 12.268], [3.831, 2.796, 22.199], [5.304, 6.26, 20.688], [3.405, 3.015, 13.605], [9.09, 8.13, 19.708], [7.449, 8.427, 18.094], [9.608, 9.326, 12.654], [0.768, 6.919, 18.653], [9.545, 1.882, 13.694], [2.724, 7.822, 21.945], [7.425, 10.061, 14.799], [0.936, 4.472, 20.506], [5.198, 2.726, 20.658], [7.658, 1.06, 21.837], [0.266, 6.469, 20.488], [0.028, 2.555, 18.463], [4.892, 2.525, 18.617], [7.834, 2.858, 14.282], [2.484, 4.475, 21.808], [3.285, 9.777, 22.394], [8.752, 4.065, 19.967], [7.099, 6.798, 19.617], [-0.134, 2.671, 20.765], [0.573, 4.137, 17.156], [5.903, 8.208, 21.49], [6.752, 6.047, 22.186], [3.69, 4.38, 20.163], [6.218, 4.445, 20.282], [3.164, 6.589, 12.804], [8.618, 9.581, 21.799], [1.03, 8.417, 21.036], [5.551, 9.46, 15.128], [4.063, 3.156, 16.264], [5.899, 2.062, 16.891], [4.153, 4.324, 18.063], [7.879, 7.681, 21.36], [5.008, 4.947, 14.566], [9.027, 2.73, 22.318], [0.957, 8.964, 14.942], [1.353, 2.805, 22.371], [1.454, 6.231, 22.25], [1.008, 0.814, 20.83], [2.664, 8.781, 17.32], [0.757, 8.13, 17.118], [7.949, 10.328, 18.077], [4.772, 6.219, 18.514], [10.115, 9.91, 20.237], [3.758, 7.85, 20.287], [5.736, 9.125, 19.11], [2.368, 2.928, 11.859], [6.042, 0.117, 22.576], [8.978, 6.16, 15.74], [10.084, 0.519, 15.776], [0.422, 6.178, 16.17], [5.742, 8.29, 16.751], [4.298, 8.114, 18.182], [7.56, 5.044, 18.454], [8.355, 4.648, 14.639], [7.79, 4.373, 21.684], [5.07, 0.337, 16.623], [6.321, 0.998, 20.272], [7.606, 6.599, 17.143], [9.166, 4.694, 17.334], [6.552, 2.812, 22.167], [9.182, 6.106, 21.696], [3.708, 1.0, 20.323], [3.909, 6.088, 22.208], [9.347, 1.086, 17.596], [2.583, 1.196, 21.969], [2.298, 4.694, 17.737], [3.231, 0.046, 16.534], [9.866, 0.824, 11.893], [8.84, 6.824, 11.477], [5.018, 6.282, 13.15], [6.32, 5.688, 11.835], [5.616, 7.909, 13.96], [0.131, 9.949, 18.276], [5.858, 2.472, 14.792], [9.272, 9.364, 14.696]]}, "run_times": ["melt and quench of 2 cells with the learned potential PET-MAD, 64 runs (153 atoms): 2,410 to 6,810 s each on 4 vCPUs (AMD EPYC, Intel Xeon).", "r²SCAN relaxation, 128 runs (153 atoms): 100 to 807 s each on 16 vCPUs (AMD EPYC, Intel Xeon).", "HSE06 single point, 4 runs (153 atoms): 536 to 932 s each on 16 vCPUs (AMD EPYC, Intel Xeon)."]}